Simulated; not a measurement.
{"formula": "Cd2ZnSe3", "space_group": "Imm2", "property": "point defect", "of": {"defect": "Al on Zn's site"}, "method": {"name": "HSE06 supercell at one k-point, with the atoms held where r²SCAN+rVV10 left them after a search in PBEsol, and corrected for its size", "program": "VASP 6.6.1, with our DFT code for the band gap and the permittivities, and pydefect 0.10.1 for the correction", "known_error": "Twenty donors' levels were 0.13 eV from measured ones on average, but the eight deeper than 0.1 eV were 0.3 off and the worst 1.2."}, "notes": ["Charges from +1 to −1 were calculated, in a supercell of 48 atoms whose images lie 10.3 Å apart. There, at one mean-value k-point, away from Γ, VASP relaxed twelve defect structures with PBEsol, and then, with r²SCAN+rVV10, the best at each charge that the defect held. A relaxation stops, often at its first step in the second functional, once it is predicted to gain under 4 meV more in the first or 8 meV in the second, and that gain is counted. One that runs out of steps may have up to 50 meV left. The size correction (after Kumagai and Oba) uses a static permittivity of 9.7 to 9.9 by axis.", "Only the nearest neighbours are listed, so longer bonds may be left out.", "A shallow level's depth isn't the hybrid's own, since the model takes its mass and permittivity from the study in r²SCAN.", "The remaining notes are on the crystal's structure and ground state.", "The gap in r²SCAN+rVV10 is typically 20 to 30% too narrow, by our tests."], "caution": "Some of these results are doubtful; see the notes after them.", "structure": {"cell": {"a": 4.179, "b": 12.61, "c": 5.976}, "sites": [["Cd", "4d", 0, 0.3367, 0], ["Zn", "2a", 0, 0, 0.0014], ["Se", "2b", 0, 0.5, 0.7237], ["Se", "4d", 0, 0.1586, 0.7676]], "relaxed_in": "r²SCAN+rVV10", "starting_structure": "a calculated one from the Alexandria database"}, "values": {"host_band_gap_eV": 1.71, "stable_charges": [1, 0], "transition_levels": [{"charges": "+1/0", "above_valence_band_eV": 1.69, "below_conduction_band_eV": 0.02, "kind": "shallow donor"}]}, "ground_state": {"method": "r²SCAN+rVV10", "program": "our DFT code", "energy_above_hull_meV_per_atom": 8, "magnetic_order": "none"}, "notes_on_the_results": {"notes": ["VASP then ran HSE06 on two of the defect's structures and on the perfect cell, with the atoms held. Those are the states that were stable in r²SCAN or might become so, and the hybrid hasn't tested any other charge. The valence-band top is the perfect cell's highest level, moved by r²SCAN's step from its k-point to the true top, and the gap of 1.7 eV is HSE06's by our DFT code.", "As the Fermi level rises through the gap, the defect's charge goes from +1 to 0. (+1/0) is shallow: no deeper state of its electron was found, and a hydrogen-like model with a calculated band mass of 0.12 free-electron masses binds it by roughly 0.017 eV. No negative state was found to be stable in the gap.", "Counting from the valence-band top, the study from r²SCAN+rVV10's energies, in the same gap, has (+1/0) shallow, about 0.017 eV from the conduction-band bottom by a hydrogen-like model.", "At a charge of +1, it has 4 Se at 2.41 to 2.44 Å, where Zn had 4 Se at 2.44 to 2.48 Å.", "In HSE06 some of the charge is in a band at a charge of 0, so that state is left out.", "These further numbers aren't settled. A state at a charge of 0 isn't counted, since some of the charge is in a band. If it is counted, then by HSE06's own states, at +1 and 0, (+1/0) lies 1.13 eV inside the conduction band. The energy of so spread an electron depends on the cell. At its one k-point, the perfect crystal's lowest empty level lies 1.48 eV above the conduction-band bottom, and the electron gains up to 0.10 eV by exchange with itself."]}, "run_times": {"this_property": ["Our DFT code, r²SCAN single point, 2 runs (6 atoms): 7 s (64 k-points) and 7 s (243 k-points) on 4 vCPUs.", "Our DFT code, r²SCAN single point with band energies (6 atoms, 64 k-points, bands at 78 k-points): 6 s on 16 vCPUs (AMD EPYC).", "Our DFT code, r²SCAN single point with band energies, 2 runs (6 atoms, bands at 4 k-points): 8 s (64 k-points) and 11 s (135 k-points) on 4 vCPUs.", "Our DFT code, HSE06 single point (6 atoms, 135 k-points): 52 s on 16 vCPUs (AMD EPYC).", "Our DFT code, r²SCAN DFPT Γ-point phonons, permittivity and Born charges with their ground state (6 atoms, 144 k-points, 576-point k-mesh for the density and further k-points of its own for the field's response): 87 s on 16 vCPUs (AMD EPYC).", "pydefect, finite-size charge corrections, 12 runs: 2 to 3 s each on 4 vCPUs, summing to 34 s.", "Its runs, timed or not, include those on the perfect crystal, and the semilocal search for the defect's structures."]}}